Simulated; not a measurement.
{"formula": "Ce2Mg17Ru4", "space_group": "I-42m", "property": "Mössbauer parameters", "of": {"nucleus": "99Ru"}, "method": {"name": "r²SCAN", "program": "dft", "known_error": "In our tests its isomer shifts missed 11 measured ones by 0.06 mm/s on average, of a range of 1.9."}, "notes": ["The parameters are for atoms at rest. Velocities are for the γ ray of 89.4 keV. The coupling is eQVzz, for the excited level's tabulated quadrupole moment Q of +231 mb (Stone, IAEA, INDC(NDS)-0833, 2021).", "The isomer shift is against Ru metal, from the density at the nucleus by a straight line that is fitted to the measured shifts of 11 sites. Four of those are complex ions, which we calculated in salts of our own choice. We haven't compared this nucleus's calculated couplings with measured ones.", "Spin–orbit coupling is left out, which can move the gradients at and beside Ce. In our tests it moved some heavy elements' by next to nothing, and Bi's in Bi₂Se₃ by over half.", "The remaining notes are on the crystal's structure and ground state.", "r²SCAN leaves the 4f electron of trivalent Ce at the Fermi level, which can make an insulator a metal. A partly filled 4f shell has several states in r²SCAN, and a calculation can end in one that is up to 0.1 eV per atom above the lowest."], "structure": {"cell": {"a": 9.832, "c": 10.036}, "sites": [["Ce", "4e", 0, 0, 0.3545], ["Mg", "2a", 0, 0, 0], ["Mg", "8g", 0.3264, 0, 0.5], ["Mg", "8i", 0.2163, 0.2163, 0.0691], ["Mg", "16j", 0.0538, 0.2973, 0.8106], ["Ru", "8i", 0.1627, 0.1627, 0.3353]], "relaxed_in": "r²SCAN", "starting_structure": "a calculated one from the Materials Project"}, "values": {"sites": {"Ru": {"isomer_shift_mm_per_s": -0.44, "quadrupole_coupling_mm_per_s": 1.22, "Vzz_1e21_V_per_m2": 15.7, "asymmetry": 0.08, "Vzz_axis": "towards a neighbouring Ce"}}}, "ground_state": {"method": "r²SCAN", "program": "dft", "energy_above_hull_meV_per_atom": 0, "magnetic_order": "none"}, "notes_on_the_results": {"notes": ["By Löwdin's projections, Ru's d orbitals hold 7.92 electrons, and dxy + dx²−y² − (dxz + dyz)/2 − dz² is +0.30, with z along the axis of Vzz. These counts move charge from anions to cations, so they compare only between sites with like neighbours, and to about 0.03 electron. A positive imbalance makes Vzz more positive, but uneven p orbitals, which aren't counted, often outweigh it."]}, "run_times": {"this_property": ["r²SCAN single point with electric field gradients, 2 runs (23 atoms): 33 s (192 k-points) and 63 s (8×8×8 k-mesh) on 16 vCPUs (AMD EPYC).", "r²SCAN single point (23 atoms, 192 k-points): 41 s on 16 vCPUs (AMD EPYC).", "Together these used 37 vCPU-minutes."]}}